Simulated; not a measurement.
{"formula": "CsLaS2", "space_group": "R-3m", "property": "lattice thermal conductivity", "of": {"temperature_K": 600}, "method": {"name": "the phonons' Boltzmann equation with three-phonon, four-phonon and isotope scattering, and wave-like tunnelling between branches, on forces from r²SCAN+rVV10", "program": "The DFT code, phono3py 4.13 and FourPhonon 1.3, with our own scripts for the force constants", "known_error": "In our tests near 300 K, some in PBEsol, crystals that were too anharmonic for this method or had imaginary modes came out at 0.3 to 4 times the measured value."}, "notes": ["The crystal is taken as perfectly ordered, and any mixing of its elements on one kind of site, as in a solid solution, would usually lower the conductivity, and greatly if their masses differ widely.", "Wavevectors q are in the reciprocal axes of the conventional cell.", "The remaining notes are on the crystal's structure and ground state.", "The gap in r²SCAN+rVV10 is typically 20 to 30% too narrow, by our tests."], "caution": "Some of these results are doubtful; see the notes after them.", "structure": {"cell": {"a": 4.31, "c": 24.087}, "sites": [["Cs", "3a", 0, 0, 0], ["La", "3b", 0, 0, 0.5], ["S", "6c", 0, 0, 0.2298]], "relaxed_in": "r²SCAN+rVV10", "starting_structure": "a calculated one from the Materials Project"}, "values": {"conductivity_W_per_m_K": null}, "ground_state": {"method": "r²SCAN+rVV10", "program": "dft", "energy_above_hull_meV_per_atom": 0, "magnetic_order": "none"}, "notes_on_the_results": {"notes": ["The conductivity isn't settled, since in displacements as large as thermal motion's at 600 K the cubic forces are 30.4% of the harmonic ones, and we trust force constants of the lattice at rest only up to 30%. Its phonons' widths are on average 4.2% of their frequencies. The fitted force constants give no imaginary phonon.", "The solution itself came to 1.46 W/(m K), as a mean over directions. That and the figures below may be far off, and count as no values. In our tests, crystals that were too anharmonic mostly came out at 0.4 to 0.9 times their measured conductivities, but CuI at 4 times. The force constants were fitted to the forces in 108 randomly displaced supercells, with Born charges found by perturbation theory with r²SCAN.", "By direction, the solution came to 1.61 W/(m K) in the plane of a and b, and 1.15 along c.", "The heat capacity is 1.27 MJ/(m³ K). In displacements as large as classical thermal motion's, the cubic forces are 30% of the harmonic ones. The strongest bonds set that figure, which says little of a loosely held atom. Over all the modes, most of which carry little heat, the phonons' widths are on average 4.2% of their frequencies. Four-phonon collisions make 18% of the scattering of those that carry the heat.", "Half of the heat is carried by phonons below 48 cm⁻¹, and nine tenths below 112, in a spectrum that reaches 278 and whose widest gap runs from 143 to 164. Half is carried by free paths of over 8.2 nm, in modes that hold 3.4% of the heat capacity. Half is carried by phonons that are faster than 2.0 km/s, and half by those that live longer than 4.9 ps. These medians follow whichever modes still carry the heat, so more scattering can raise them.", "By frequency, in steps of 20 cm⁻¹ from zero, the shares of the heat are 16, 26, 21, 11, 12, 7 and 3%, with 4% above 140. By branch, counted from the lowest at each wavevector, the first 6 carry 23, 23, 17, 7, 17 and 8%, and the other 6 together 4%.", "These are the 8 modes with the largest shares of the heat on this mesh of 3,969 wavevectors, each with its number of equivalent wavevectors, its frequency, speed and lifetime, and their joint share: branch 2 at q = (1/21, 0, 1/3), ×6, 15 cm⁻¹, 2.4 km/s, 66 ps, 2.3%; branch 1 at q = (0, 1/21, 1/3), ×6, 15 cm⁻¹, 2.4 km/s, 68 ps, 2.2%; branch 3 at q = (0, 0, 1/3), ×2, 19 cm⁻¹, 4.0 km/s, 53 ps, 2.2%; branch 3 at q = (1/21, 0, 0), ×6, 18 cm⁻¹, 4.1 km/s, 21 ps, 2.2%; branch 3 at q = (0, 1/21, 1/3), ×6, 24 cm⁻¹, 3.7 km/s, 20 ps, 1.7%; branch 1 at q = (1/21, 0, 1/3), ×6, 12 cm⁻¹, 1.9 km/s, 71 ps, 1.5%; branch 2 at q = (1/21, 0, 0), ×6, 10 cm⁻¹, 2.5 km/s, 36 ps, 1.4%; branch 3 at q = (1/21, 0, 1/3), ×6, 26 cm⁻¹, 4.1 km/s, 11 ps, 1.1%. The modes nearest Γ also stand for the longer waves that the mesh misses, so their shares, and those of the lowest frequencies, depend on the mesh. The four-phonon rates are sampled at random, so the lifetime and share of a mode that is scattered mostly that way can be far off.", "It would be 28% higher without four-phonon scattering, the same with one isotope of each element, and 3% lower by relaxation times, which treat every collision as resisting the flow. Tunnelling between modes gives 6% of it, or 0.08 W/(m K), which is left out of the shares of the heat above. Our own correction for the longest sound waves, which phono3py's mesh samples poorly, gives 6% of the conductivity. In grains of 100 nm, whose walls scatter every phonon, it is 1.21 W/(m K), or 83% as much. That includes 0.08 W/(m K) of tunnelling, which was calculated again with the walls' scattering added to the modes' widths. Of the heat in those grains, tunnelling aside, half is carried below 55 cm⁻¹ and nine tenths below 115, and the lowest three branches carry 57%. With tunnelling, the conductivity within such a grain is 1.39 W/(m K) along a, 1.39 along b and 0.85 along c. Tunnelling isn't calculated again for the mean values without four-phonon scattering and with one isotope of each element, but is held at 0.08 W/(m K).", "By the fitted force constants, the lowest optical mode at Γ is 58 cm⁻¹, moving the atoms mostly perpendicular to c, with 60% of its kinetic energy on Cs and 34% on La; and the lowest mode of the waves that double the cell, at q = (0, 0, 3/2), is 39 cm⁻¹, moving the atoms mostly perpendicular to c, with 76% of its kinetic energy on La and 24% on S. Under 40 cm⁻¹ the fit can be off by tens of cm⁻¹, and can hide a weak instability. A mode can be low because its atoms are heavy, so these shares needn't show which atom is held most loosely.", "At 600 K its phonons are strongly damped. Heat then also shifts their frequencies, which is left out, and can change the value by a third or more.", "A separate calculation of its harmonic spectrum, by frozen waves, found no imaginary mode at its own wavevectors."]}, "run_times": {"this_property": ["Drawing of randomly displaced supercells: 1 s on 4 vCPUs (AMD EPYC).", "r²SCAN+rVV10 single point, 58 runs: from 6 s (28 atoms, 2×2×2 k-mesh) to 21 s (32 atoms, 18 k-points) on 16 vCPUs (AMD EPYC), summing to 9.8 min.", "r²SCAN+rVV10 single point, 54 runs: from 6 s (16 atoms, 2×2×2 k-mesh) to 22 s (24 atoms, 2×2×2 k-mesh) on 4 vCPUs (AMD EPYC), summing to 12 min.", "r²SCAN DFPT permittivity and Born charges with their ground state (4 atoms, 196 k-points, further k-points of its own for the field's response): 15 s on 4 vCPUs (AMD EPYC).", "phono3py and FourPhonon, phonon Boltzmann transport with three-phonon scattering and randomly sampled four-phonon processes, after a fit of force constants to given forces (4 atoms, 3,969 three-phonon q-points): 3.9 min on 16 vCPUs (AMD EPYC).", "Together these used 4.5 vCPU-hours."]}}